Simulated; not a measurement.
{"formula": "KGeO(PO4)", "space_group": "Pna2_1", "property": "refractive index and optical absorption", "method": {"name": "r²SCAN by independent particles, moved to HSE06's gap, without excitons, local fields, phonons or spin–orbit coupling", "program": "dft", "known_error": "In our tests on 54 crystals with direct gaps over 1.2 eV, it missed the refractive index measured below the gap by 3% on average, while Abbe numbers were about a quarter too high, and absorption near the edge was often only half the measured."}, "notes": ["The remaining notes are on the crystal's structure and ground state.", "The gap in r²SCAN is typically 20 to 30% too narrow, by our tests."], "structure": {"cell": {"a": 12.619, "b": 6.305, "c": 10.069}, "sites": [["K", "4a", 0.1087, 0.1889, 0], ["K", "4a", 0.1192, 0.779, 0.253], ["Ge", "4a", 0.1294, 0.498, 0.5641], ["Ge", "4a", 0.2489, 0.754, 0.8131], ["P", "4a", 0.0024, 0.6668, 0.8144], ["P", "4a", 0.1799, 0.0037, 0.5623], ["O", "4a", 0.0141, 0.4831, 0.4336], ["O", "4a", 0.0172, 0.5262, 0.6899], ["O", "4a", 0.0986, 0.812, 0.837], ["O", "4a", 0.0957, 0.1933, 0.2912], ["O", "4a", 0.1098, 0.1961, 0.5934], ["O", "4a", 0.109, 0.8115, 0.5323], ["O", "4a", 0.2235, 0.4668, 0.4302], ["O", "4a", 0.2298, 0.5465, 0.6881], ["O", "4a", 0.243, 0.46, 0.1773], ["O", "4a", 0.2456, 0.5413, 0.9432]], "relaxed_in": "r²SCAN", "starting_structure": "a measured one from the Crystallography Open Database"}, "values": {"refractive_index_at_long_wavelengths": 1.65, "electronic_permittivity": 2.73, "refractive_index_at_589_nm": 1.67, "refractive_index_at_589_nm_by_polarisation": {"along a": 1.66, "along b": 1.67, "along c": 1.67}, "birefringence_at_long_wavelengths": 0.004, "birefringence_at_589_nm": 0.005, "abbe_number": 69, "onset_of_direct_absorption_at_1_per_μm_eV": 6.23, "onset_above_band_gap_eV": 0.58, "onset_of_direct_absorption_at_10_per_μm_eV": 7.17, "direct_absorption_at_589_nm_per_μm": 0, "efficiency_of_an_ideal_solar_cell_0.5_μm_thick_by_direct_absorption_percent": 0.0}, "measured": ["Measured: refractive index 1.6636 (at 589 nm, middle principal value).", "Measured: refractive index 1.6585 (at 589 nm, least principal value).", "Measured: refractive index 1.6732 (at 589 nm, greatest principal value)."], "ground_state": {"method": "r²SCAN", "program": "dft", "energy_above_hull_meV_per_atom": 0, "magnetic_order": "none"}, "notes_on_the_results": {"notes": ["Every transition is moved up by 1.22 eV, which makes the least direct gap 5.64 eV, as in HSE06. That is also its band gap.", "The transition across r²SCAN's least direct gap, at Γ, is forbidden or nearly so: its Kane energy 2|p|²/m is under 0.01 eV. The first transition at that point whose mean Kane energy is 1 eV or more lies 1.00 eV higher.", "Direct absorption that is under 1 per μm, but can still matter in a thick piece, begins at the least direct gap of 5.64 eV.", "Some polarisation reaches 1 per μm at 5.82 eV, and at 6.39 eV all of them do, a spread of 0.56 eV. By axis, it is first reached at 6.39 eV along a, 6.31 eV along b and 5.82 eV along c.", "Up to 13 eV, the mean ε₂, smoothed by 0.1 eV, has peaks of 0.98 at 7.8 eV, 1.2 at 9.3 eV and 3.4 at 12.0 eV.", "The onsets share the error of HSE06's gap. In our tests on crystals other than halides to which it gave 4 to 6 eV, HSE06 missed 14 measured band gaps by 0.4 eV on average, nearly always too narrow, and 28 edges of absorption by as much, either way."]}, "run_times": {"this_property": ["HSE06 single point with band energies (64 atoms, 12 k-points, bands at 6 k-points): 67 s on 32 vCPUs (AMD EPYC).", "r²SCAN single point with independent-particle optics (64 atoms, 24 k-points, 12-point k-mesh for the optics, 409 bands, k·p interpolation between the k-points): 85 s on 16 vCPUs (AMD EPYC).", "r²SCAN single point with independent-particle optics (64 atoms, 24 k-points, 1 k-point for the optics, 105 empty bands): 60 s on 16 vCPUs (AMD EPYC).", "Together these used 74 vCPU-minutes."]}}